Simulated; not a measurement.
{"formula": "WBe2", "space_group": "P6_3/mmc", "property": "surface energy and work function", "of": {"face": "(0 0 0 1)", "terminations": ["3 Be, with W at 1.37 Å beneath it as cut", "W, with Be at 0.46 Å beneath it as cut"]}, "method": {"name": "r²SCAN on a slab", "program": "dft", "known_error": "In our r²SCAN tests, work functions were 0.2 eV too low on average and up to 0.7 (37 faces of 16 crystals), and five elements' mean surface energies within 21% of measurement; compounds' are untested."}, "notes": ["The surface stress is rough: in our test on one face of a metal, it went from 0.8 to 1.9 N/m with the mesh and the thickness.", "The cut breaks 52.7 W–Be (2.61 Å), 17.6 Be–Be (2.25 Å) and 5.9 W–W (2.73 Å) bonds per nm², for the two new faces together.", "The slab's two sides differ, so its energy and stress are their means, and any pair of numbers is in the order of the terminations.", "The slab is bare and stoichiometric. A learned potential (PET-OMat) chose its cut and starting positions, from which r²SCAN relaxed it, with its middle held. A reconstruction may have been missed, and no other thickness was tried.", "The values leave out spin–orbit coupling."], "values": {"mean_surface_energy_J_per_m2": 3.17, "work_function_eV": [4.9, 4.17], "mean_tensile_surface_stress_averaged_over_directions_N_per_m": 2.0, "outer_atoms_move_out_from_slab_middle_A": [{"Be": -0.17}, {"W": -0.1}]}, "structure": {"cell": {"a": 4.441, "c": 7.302}, "sites": [["W", "4f", "1/3", "2/3", 0.0628], ["Be", "2a", 0, 0, 0], ["Be", "6h", 0.8298, 0.6596, 0.25]], "relaxed_in": "r²SCAN", "starting_structure": "a calculated one from the Materials Project", "slab": {"atoms": 24, "thickness_A": 14.6, "surface_cell": {"a": 4.44, "b": 4.44, "gamma": 120.0}}}, "ground_state": {"method": "r²SCAN", "program": "dft", "energy_above_hull_meV_per_atom": 0, "magnetic_order": "none"}, "notes_on_the_results": {"notes": ["The remaining notes are on the crystal's structure and ground state.", "An estimate puts this formula's other structure higher. It rests on a stored DFT result in the DFT code's r²SCAN+rVV10, shifted by a fit to the scale of the DFT code's r²SCAN. Only the shift depends on a structure that a learned potential relaxed."]}, "run_times": {"this_property": ["The learned potential PET-OMat, first guess at the structure, which DFT may not use (12 atoms): 8 s on 4 vCPUs (Intel Xeon).", "The learned potential PET-OMat, screening and relaxations of candidate slabs, 3 runs (at most 112 atoms): from 88 s (1 face) to 3.7 min (12 faces) on 16 vCPUs (AMD EPYC), summing to 6.8 min.", "r²SCAN relaxation in a fixed cell, 3 runs (cell with vacuum): from 11 s (24 atoms, 81 k-points, 5 steps) to 39 s (36 atoms, 45 k-points, 5 steps) on 16 vCPUs (AMD EPYC), summing to 73 s.", "r²SCAN single point, 4 runs: from 15 s (12 atoms, 1,521 k-points) to 45 s (12 atoms, 1,768 k-points) on 4 vCPUs, summing to 2.1 min.", "r²SCAN single point, 2 runs (36 atoms, cell with vacuum): 34 s (104 k-points) and 70 s (91 k-points) on 16 vCPUs (Intel Xeon).", "r²SCAN relaxation in a fixed cell, 3 runs (72 atoms, cell with vacuum): from 59 s to 3.2 min (both of those: 25 k-points, 5 steps) on 16 vCPUs (Intel Xeon), summing to 6.3 min.", "r²SCAN single point, 6 runs: from 36 s (24 atoms, 884 k-points) to 3.7 min (72 atoms, 49 k-points, cell with vacuum) on 16 vCPUs (Intel Xeon), summing to 9.3 min.", "Together these used 6.9 vCPU-hours.", "These runs were for 6 cuts of its faces together."]}}